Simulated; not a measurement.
{"formula": "Na4PuMo4O16", "space_group": "I4_1/a", "property": "Bader charges", "method": {"name": "r²SCAN+U (U = 1 eV on Pu and 2.7 eV on Mo), with Bader's analysis of the density", "program": "our DFT code", "known_error": "In our tests on over 100 crystals, our DFT code's and VASP's mean charges of an element differed by 0.01 e in the median, and by about 0.3 e at most, in perchlorates, where our DFT code's match a calculation with all the electrons."}, "notes": ["Sites are numbered by element in the order of the structure's list, and are given only where an element's atoms differ by 0.05 e or more.", "A Bader charge is not an oxidation state: in a salt it's usually smaller, and in an alloy it also counts how the atoms share the space.", "Our own script averages the atoms' charges, and gives any maximum of the density on a bond between two like atoms of a non-metal or metalloid to those atoms.", "The values leave out spin–orbit coupling.", "The remaining notes are on the crystal's structure and ground state.", "r²SCAN+U can choose the wrong magnetic order, or give one to a crystal that really has none."], "caution": "The crystal's structure or ground state is in some doubt; see the notes after the results.", "structure": {"origin_choice": 2, "cell": {"a": 11.335, "c": 11.656}, "sites": [["Na", "16f", 0.1169, 0.0299, 0.3459], ["Pu", "4a", 0, 0.25, 0.125], ["Mo", "16f", 0.0895, 0.0678, 0.8717], ["O", "16f", 0.0406, 0.406, 0.7981], ["O", "16f", 0.0603, 0.364, 0.2814], ["O", "16f", 0.0842, 0.4253, 0.0557], ["O", "16f", 0.1793, 0.4567, 0.475]], "relaxed_in": "r²SCAN+U (U = 1 eV on Pu and 2.7 eV on Mo)", "starting_structure": "a calculated one from the Materials Project"}, "values": {"mean_charges_e": {"Na": 0.9, "Pu": 2.65, "Mo": 2.77, "O": -1.08}, "charges_of_unlike_sites_e": {"O1": -1.01, "O2": -1.13, "O3": -1.15, "O4": -1.05}, "mean_basin_volumes_Å3": {"Na": 8.7, "Pu": 15.1, "Mo": 10.2, "O": 16.3}}, "ground_state": {"method": "r²SCAN+U", "program": "our DFT code", "energy_above_hull_meV_per_atom": 0, "magnetic_order": "ferromagnetic", "kind_of_order_is_decided_in_this_method": false}, "notes_on_the_results": {"notes": ["The basins leave out 6% of the cell, where the density is under 0.001 electrons per bohr³.", "The remaining notes are on the crystal's structure and ground state.", "The ground state's moments on plutonium are the spins alone, without the orbital moments that spin–orbit coupling brings. The real moments on plutonium, and their order, may be quite different, or they may vanish.", "The magnetic order is undecided, since the lowest states are too close to rank with confidence.", "The gap depends on the order: in r²SCAN+U and on the same k-points, another state, with opposed spins and no net moment, has a gap that is 0.08 eV wider.", "An order of the f orbitals strains the crystal by up to 0.7% and shifts atoms by up to 0.04 Å, which is averaged out in the structure that is given."]}, "run_times": {"this_property": ["Our DFT code, r²SCAN+U single point with Bader charges (50 atoms, 4×4×4 k-mesh, spin-polarised): 3.0 min on 16 vCPUs (AMD EPYC)."]}}